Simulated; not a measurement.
{"conductor": "CoSi2 (fluorite)", "space_group": "Fm-3m (225)", "shape": "a free-standing (111) film with both faces ending in Si that, as cut, lies 0.77 Å above the next layer, of Co", "atoms_in_the_bare_cut's_repeat": "Co2Si4", "cover_on_the_upper_face": "H", "nominal_thickness_nm_at_r²SCAN's_lattice": 0.61, "series": ["The (111) films of CoSi2 (fluorite) with both faces ending in Si that, as cut, lies 0.77 Å above the next layer, of Co, with H on the upper face", "Covers on the 0.61 nm (111) film of CoSi2 (fluorite) with both faces ending in Si that, as cut, lies 0.77 Å above the next layer, of Co"], "about": "The ballistic conductance counts the channels that are open along the current, with the atoms at rest. It's the most that this perfect periodic structure could pass, with ideal contacts, and isn't a resistivity: a real line conducts far less once it's longer than a mean free path, and roughness can scatter its surface's states most.", "method": "Plane-wave PAW DFT in VASP, in r²SCAN, PBEsol and RPBE, at 450 eV, with the datasets H, Si and Co, about 13 Å of vacuum and no dipole correction. The structure is r²SCAN's, and in PBEsol and RPBE it's scaled evenly to that method's own bulk volume, without being relaxed again. The self-consistent run, which gives the work function, has a Gaussian smearing of 0.06 eV, and k-points that span 60 Å or more. In its fixed potential we took the bands and their slopes at 1471 k-points in r²SCAN, on a mesh that is 4 times as fine near the Fermi level. Our own script then continued each level linearly across its cell of that mesh, found the chemical potential at 300 K, and averaged the number of open channels over the electrons' energies. The bulk's values are calculated likewise, along the same direction. The nominal thickness is that of a layer that holds the conductor's atoms at the bulk's mean volume for an atom. The adsorption energy is over the bare film and half of a molecule of H2, at 0 K and with no zero-point energy, so a negative one binds. 1 fΩ m² is 10⁻¹⁵ Ω m², and one quantum is 77.5 µS.", "structure_found_by": "It's a flat cut through the crystal. It keeps r²SCAN's bulk lattice along its plane, in the shortest repeat. PBEsol relaxed all its atoms, both as cut and from a shaken start with no symmetry. The shaken one ended no lower, to within 4 meV, so r²SCAN then relaxed the other. Longer repeats and other packings weren't searched, so it needn't be the lowest form, and a real film might reconstruct or break up. One H atom in each repeat was then set on the upper face at 6 places in turn, and the whole film was shaken and relaxed in PBEsol. Those ended up to 0.52 eV apart, and r²SCAN relaxed the lowest, in any symmetry that it nearly had and that cost it no energy. Other coverages, other orders and starts beneath the face weren't tried. The cover has one atom in each repeat of the bare film, or 8.2 per nm². It's perfectly ordered, so it changes the bands but scatters nothing. Its atoms lie 3.8 Å apart, in rows that are 3.3 Å apart and run at 60° to [10-1] and 30° to [1-21]. r²SCAN's relaxation has 0.1 eV of smearing, and k-points that span 40 Å or more. With those it also tried a start with parallel moments and one with mixed signs. No moment of 0.1 μB stayed that lowers the cell by 3 meV, so the final runs start with no spin.", "tests": "Our sums gave free electrons' exact conductance within 1% in one, two and three dimensions, but they can miscount at a node or a small gap, usually upwards, unless the mesh there is very fine. Several metals' bulk conductances are within about 1% of those that a second code, our DFT code, gave by another method, and CoSi's and CuAl2's within 3%. A finer mesh moved most tested bulks' by at most about 1%. In seven films, of Cu, Ru, Mo, NiAl, MoP, CoSi and NbAs, a cutoff of 600 eV, 5 Å more vacuum, denser k-points or a finer mesh for the bands moved r²SCAN's conductance by at most 1.1%, its excess energy by 0.4% and its work function by 0.03 eV (0.7%). ", "lab_check": "The conductance hasn't been checked against measurements. The work functions missed our check, on 24 clean faces of ten elements, in films of 1.5 nm or more, against Derry, Kern and Worth's recommended values (as arXiv:1902.07811 quotes them). On average r²SCAN's were 0.28 eV (5.9%) off, PBEsol's 0.20 eV (4.2%) and RPBE's 0.41 eV (8.7%), mostly too low, where our mark was 5%. Their changes between faces were 38 to 43% off, against a mark of 35%, though about 89% had the right sign.", "results": {"r²SCAN": {"ballistic_conductance_along": {"[10-1]": {"in_quanta_of_2e2_over_h_per_nm_of_width": 4.39, "per_area_of_the_cross_section_per_fOhm_m2": 0.554, "the_bulk's_per_fOhm_m2": 0.799, "over_the_bulk's": 0.694, "over_the_bare_film's": 0.519, "quanta_with_the_chemical_potential_shifted_by_eV": {"-0.2": 5.99, "-0.1": 5.26, "+0.1": 3.91, "+0.2": 3.87}, "conductivity_over_the_bulk's_if_all_states_had_one_lifetime": 0.737}, "[1-21]": {"in_quanta_of_2e2_over_h_per_nm_of_width": 4.16, "per_area_of_the_cross_section_per_fOhm_m2": 0.526, "the_bulk's_per_fOhm_m2": 0.812, "over_the_bulk's": 0.648, "over_the_bare_film's": 0.507, "quanta_with_the_chemical_potential_shifted_by_eV": {"-0.2": 5.76, "-0.1": 5.04, "+0.1": 3.64, "+0.2": 3.76}, "conductivity_over_the_bulk's_if_all_states_had_one_lifetime": 0.681}}, "density_of_states_at_the_chemical_potential_per_eV_and_atom_of_the_conductor": 0.221, "the_bulk's_density_of_states": 0.32, "mean_of_the_two_faces'_work_functions_eV": 4.77, "adsorption_energy_eV_per_atom": -0.4}, "PBEsol": {"lengths_scaled_by": 0.9999, "ballistic_conductance_along": {"[10-1]": {"in_quanta_of_2e2_over_h_per_nm_of_width": 4.37, "per_area_of_the_cross_section_per_fOhm_m2": 0.552, "the_bulk's_per_fOhm_m2": 0.804, "over_the_bulk's": 0.687, "over_the_bare_film's": 0.52, "quanta_with_the_chemical_potential_shifted_by_eV": {"-0.2": 5.97, "-0.1": 5.15, "+0.1": 4.2, "+0.2": 4.1}, "conductivity_over_the_bulk's_if_all_states_had_one_lifetime": 0.736}, "[1-21]": {"in_quanta_of_2e2_over_h_per_nm_of_width": 4.18, "per_area_of_the_cross_section_per_fOhm_m2": 0.527, "the_bulk's_per_fOhm_m2": 0.819, "over_the_bulk's": 0.644, "over_the_bare_film's": 0.512, "quanta_with_the_chemical_potential_shifted_by_eV": {"-0.2": 5.73, "-0.1": 4.94, "+0.1": 4.06, "+0.2": 4.18}, "conductivity_over_the_bulk's_if_all_states_had_one_lifetime": 0.685}}, "density_of_states_at_the_chemical_potential_per_eV_and_atom_of_the_conductor": 0.215, "the_bulk's_density_of_states": 0.337, "mean_of_the_two_faces'_work_functions_eV": 4.69, "adsorption_energy_eV_per_atom": -0.46}, "RPBE": {"lengths_scaled_by": 1.0134, "ballistic_conductance_along": {"[10-1]": {"in_quanta_of_2e2_over_h_per_nm_of_width": 4.37, "per_area_of_the_cross_section_per_fOhm_m2": 0.545, "the_bulk's_per_fOhm_m2": 0.783, "over_the_bulk's": 0.696, "over_the_bare_film's": 0.526, "quanta_with_the_chemical_potential_shifted_by_eV": {"-0.2": 6.04, "-0.1": 5.26, "+0.1": 4.08, "+0.2": 4.03}, "conductivity_over_the_bulk's_if_all_states_had_one_lifetime": 0.736}, "[1-21]": {"in_quanta_of_2e2_over_h_per_nm_of_width": 4.16, "per_area_of_the_cross_section_per_fOhm_m2": 0.519, "the_bulk's_per_fOhm_m2": 0.798, "over_the_bulk's": 0.651, "over_the_bare_film's": 0.516, "quanta_with_the_chemical_potential_shifted_by_eV": {"-0.2": 5.83, "-0.1": 5.06, "+0.1": 3.88, "+0.2": 4.06}, "conductivity_over_the_bulk's_if_all_states_had_one_lifetime": 0.679}}, "density_of_states_at_the_chemical_potential_per_eV_and_atom_of_the_conductor": 0.246, "the_bulk's_density_of_states": 0.354, "mean_of_the_two_faces'_work_functions_eV": 4.59, "adsorption_energy_eV_per_atom": -0.18}}, "agreement_on_the_conductance_per_area": {"[10-1]": {"range_across_methods_as_percent_of_their_mean": 2, "it_is": "below the bulk's in every method"}, "[1-21]": {"range_across_methods_as_percent_of_their_mean": 2, "it_is": "below the bulk's in every method"}}, "inside_the_film": {"about": "In r²SCAN. The shares of the conductance along [10-1] weigh each state by its projections on the atoms' spheres, which favour d orbitals.", "layers": 6, "spacings_of_the_top_layers_in_the_bulk_and_here_A": [[0.767, 0.448], [0.767, 0.908], [1.534, 1.514]], "the_cover": {"atoms_per_nm2": 8.2, "height_over_the_conductor's_highest_atom_A": 0.96, "bonds_within_1.25_times_its_shortest_A": {"Co": [1.58], "Si": [1.73]}, "percent_of_the_conductance": 0.6}, "percent_of_the_conductance_by_layer_from_the_top": [["Si", 5.4], ["Co", 26.8], ["Si", 4.6], ["Si", 6.7], ["Co", 48.2], ["Si", 7.8]]}, "structure_in_r²SCAN": {"repeat_A": [[3.757, 0.0, 0.0], [1.8785, 3.2536, 0.0]], "currents'_directions": {"[10-1]": [1.0, 0.0, 0.0], "[1-21]": [0.0, -1.0, 0.0]}, "atoms_A": [["Si", 0.161, 0.03, 7.471], ["Co", 3.918, 2.195, 8.153], ["Si", 2.04, 1.111, 8.878], ["Si", 3.918, 2.215, 10.392], ["Co", 2.04, 1.092, 11.3], ["Si", 0.161, -0.003, 11.748], ["H", 2.04, 1.814, 12.704]]}, "run_times": ["r²SCAN relaxation of a bulk crystal, in VASP, 2 runs (3 atoms): 20 to 49 s each on 16 vCPUs (AMD EPYC).", "r²SCAN bands of a bulk crystal, in VASP (3 atoms): 301 s on 32 vCPUs (AMD EPYC).", "PBEsol relaxation of a bulk crystal, in VASP, 2 runs (3 atoms): 12 to 26 s each on 16 vCPUs (AMD EPYC).", "PBEsol bands of a bulk crystal, in VASP (3 atoms): 138 s on 32 vCPUs (AMD EPYC).", "RPBE relaxation of a bulk crystal, in VASP, 2 runs (3 atoms): 9 to 20 s each on 16 vCPUs (AMD EPYC).", "RPBE bands of a bulk crystal, in VASP (3 atoms): 169 s on 32 vCPUs (AMD EPYC).", "PBEsol relaxation of a film, in VASP, 9 runs (6 to 7 atoms): 40 to 748 s each on 16 vCPUs (AMD EPYC).", "r²SCAN relaxation of a film, in VASP, 2 runs (6 to 7 atoms): 180 to 281 s each on 16 vCPUs (AMD EPYC, Intel Xeon).", "r²SCAN single point of a film, in VASP, 5 runs (6 to 7 atoms): 65 to 345 s each on 16 vCPUs (AMD EPYC, Intel Xeon).", "r²SCAN bands of a film, in VASP, 2 runs (6 to 7 atoms): 671 to 1,959 s each on 16 vCPUs (AMD EPYC, Intel Xeon).", "r²SCAN single point of a bulk crystal, in VASP (3 atoms): 129 s on 16 vCPUs (AMD EPYC).", "PBEsol bands of a film, in VASP, 2 runs (6 to 7 atoms): 401 to 1,442 s each on 16 vCPUs (AMD EPYC, Intel Xeon).", "PBEsol single point of a bulk crystal, in VASP (3 atoms): 29 s on 16 vCPUs (AMD EPYC).", "RPBE bands of a film, in VASP, 2 runs (6 to 7 atoms): 410 to 945 s each on 16 vCPUs (AMD EPYC, Intel Xeon).", "RPBE single point of a bulk crystal, in VASP (3 atoms): 45 s on 16 vCPUs (AMD EPYC).", "r²SCAN relaxation of a molecule, in VASP, 2 runs (2 atoms): 26 to 31 s each on 16 vCPUs (AMD EPYC).", "r²SCAN single point of a molecule, in VASP (2 atoms): 12 s on 16 vCPUs (AMD EPYC).", "PBEsol single point of a film, in VASP (6 atoms): 32 s on 16 vCPUs (AMD EPYC).", "PBEsol relaxation of a molecule, in VASP, 2 runs (2 atoms): 6 to 11 s each on 16 vCPUs (AMD EPYC, Intel Xeon).", "PBEsol single point of a molecule, in VASP (2 atoms): 7 s on 16 vCPUs (AMD EPYC).", "RPBE single point of a film, in VASP (6 atoms): 38 s on 16 vCPUs (AMD EPYC).", "RPBE relaxation of a molecule, in VASP, 2 runs (2 atoms): 6 to 25 s each on 16 vCPUs (AMD EPYC).", "RPBE single point of a molecule, in VASP (2 atoms): 8 s on 16 vCPUs (AMD EPYC)."]}